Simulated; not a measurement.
{"formula": "BaTa2O6", "space_group": "P4/mmm", "property": "effective masses", "method": {"name": "r²SCAN without spin–orbit coupling or phonons, as the bare bands' conductivity masses, averaged over each edge's carriers at 300 K", "program": "The DFT code and BoltzTraP2 26.3.1", "known_error": "In our tests against HSE06 with spin–orbit coupling, r²SCAN's mean masses were 8% off for the electrons of 12 semiconductors and 13% off for the holes of nine, which were mostly too light."}, "notes": ["A carrier's mass is the harmonic mean over directions.", "The distance to the next band is the least at one k-point, among the states within 0.1 eV of the edge.", "Spin–orbit coupling on its heavy atoms can change the masses markedly.", "The remaining notes are on the crystal's structure and ground state.", "The gap in r²SCAN is typically 20 to 30% too narrow, by our tests."], "structure": {"cell": {"a": 3.966, "c": 8.086}, "sites": [["Ba", "1a", 0, 0, 0], ["Ta", "2h", 0.5, 0.5, 0.265], ["O", "1c", 0.5, 0.5, 0], ["O", "1d", 0.5, 0.5, 0.5], ["O", "4i", 0, 0.5, 0.243]], "relaxed_in": "r²SCAN", "starting_structure": "a calculated one from the Open Quantum Materials Database"}, "values": {"electron_mass_mₑ": 0.45, "electron_masses_by_direction_mₑ": {"in the ab plane": 0.31, "along c": 20}, "electron_density_of_states_mass_mₑ": 0.98, "effective_density_of_conduction_states_at_300_K_per_cm3": 2.4e+19, "conduction_bottom_at": "Γ", "distance_to_the_next_conduction_band_eV": 0.05, "hole_mass_mₑ": 2.2, "hole_masses_by_direction_mₑ": {"in the ab plane": 2.6, "along c": 1.7}, "hole_density_of_states_mass_mₑ": 4.8, "effective_density_of_valence_states_at_300_K_per_cm3": 2.7e+20, "valence_top_at": "M", "distance_to_the_next_valence_band_eV": 0.0}, "ground_state": {"method": "r²SCAN", "program": "dft", "energy_above_hull_meV_per_atom": 56, "magnetic_order": "none"}, "notes_on_the_results": {"notes": ["Two bands meet at the valence top.", "The remaining notes are on the crystal's structure and ground state.", "The crystal lies 56 meV per atom above another structure of this formula, one built by analogy with a form of BaNb₂O₆, in space group Pbam."]}, "run_times": {"this_property": ["r²SCAN single point with band energies, 2 runs (9 atoms, 64 k-points): 14 s (bands at 56 k-points) and 21 s (bands at 178 k-points) on 4 vCPUs (AMD EPYC).", "r²SCAN single point with band energies, 4 runs (9 atoms, 64 k-points): from 5 s to 17 s (both of those: bands at 320 k-points) on 16 vCPUs (AMD EPYC), summing to 50 s.", "BoltzTraP2, band interpolation and Boltzmann transport (9 atoms, 8 bands, 704 irreducible k-points): 24 s on 4 vCPUs (AMD EPYC).", "Together these used 17 vCPU-minutes."]}}